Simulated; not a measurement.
{"material": "amorphous Hf₄₄Al₃₂Si₂₄ oxide", "family": "amorphous high-κ oxides", "design": {"base": "Hf", "second": "Si", "second_percent": 24, "third": "Al", "third_percent": 32, "fourth": null, "fourth_percent": 0, "nitrogen": 0}, "nominal_atomic_percent": {"Al": 11.27, "Hf": 15.49, "O": 64.79, "Si": 8.45}, "method": "One cell of this glass, which learned potentials quenched from the melt and DFT then relaxed. One cell's values scatter about the glass's. Springs kept the hot anions from pairing. So fast a quench leaves more disorder than a real glass has, and the composition may really crystallise or unmix. VASP then calculated the cells in r²SCAN+rVV10 at one k-point, without spin. A cell counts as relaxed if no force is over 0.15 eV/Å. A learned potential proposes how the ions follow a strain or a field, and directions in which it slides are pinned. That can leave one cell's modulus a fifth too high. The moduli are Voigt's averages, an upper bound. Neighbours are counted within 1.32 times the cation's usual distance to its three nearest anions, and their means are over the cations. The mean bond length averages each kind of bond's median. The formation energy is from the elements' crystals and molecules, whose runs had their own cutoff and k-meshes, with no correction. The electrons' responses are plain r²SCAN's. The spectrum is of independent electrons on a finer mesh, with the empty bands raised by HSE06's shift. Tauc's line is fitted where α is 30,000 to 200,000 per cm, and no gap is given where it ends well below the cells' lowest transitions. The index is at 633 nm, from ε∞ in a finite field, with that spectrum's dispersion.", "check_against_measurements": {"summary": "Against measurements on dense films and bulk glasses of oxides and oxynitrides, this method's mean error, and its root-mean-square error in a change, were: density 1% low and 5% (45 cases); Young's modulus 18% low and 21% (29 cases); index 1% high and 3% (34 cases); dielectric constant κ 3% low and 37% (76 cases); Tauc gap 13% low and 23% (31 cases, and 1 with no value). Over amorphous materials of all sorts, they were 1% high and 2% for 50 bond lengths, and 1% high and 13% for 53 coordination numbers. No formation energy or thermal conductivity was compared.", "properties": {"density": {"bar": "met", "least_change_taken_as_resolved": "12%"}, "Young's modulus": {"bar": "missed, with an error in a change of 21% (23% among films), against a bar of 11% and 64% for predicting no change", "least_change_taken_as_resolved": "26%"}, "refractive index": {"bar": "missed, with an error in a change of 4.1% among films, against a bar of 3.5% and 19% for predicting no change", "least_change_taken_as_resolved": "7%"}, "dielectric constant κ": {"bar": "missed, with an error in a change of 37% (45% among films), against a bar of 15% and 90% for predicting no change", "least_change_taken_as_resolved": "57%"}, "Tauc gap": {"bar": "missed, with an error in a change of 23%, against a bar of 9% and 39% for predicting no change", "least_change_taken_as_resolved": "26%"}, "mean bond length": {"bar": "missed, with an error in a change of 2.7% among films, against a bar of 2% and 22% for predicting no change", "least_change_taken_as_resolved": "4%"}, "mean coordination number": {"bar": "missed, with an error in a change of 13% (15% among films), against a bar of 10% and 69% for predicting no change", "least_change_taken_as_resolved": "17%"}}}, "atoms_in_the_cell": {"Al": 12, "Hf": 15, "O": 64, "Si": 8}, "density_g_per_cm3": 5.974, "youngs_modulus_gpa": 139.576, "mean_coordination": 5.229, "mean_bond_length_angstrom": 1.932, "formation_energy_ev_per_atom": -3.357, "static_dielectric_constant": 11.487, "refractive_index": 1.831, "tauc_gap_ev": 5.71, "bulk_modulus_gpa": 122.456, "shear_modulus_gpa": 53.272, "electronic_dielectric_constant": 3.282, "hse06_gap_between_levels_at_gamma_ev": 5.666, "failures": [], "structure_from_the_learned_potential": {"cubic_cell_side_angstrom": 10.595, "positions_angstrom": {"Al": [[4.042, 4.113, 0.054], [1.928, 8.598, 3.484], [2.44, 9.199, 7.914], [7.602, 3.032, 3.916], [4.09, 3.572, 7.724], [9.417, 5.422, 2.328], [3.035, 5.196, 5.856], [3.339, 6.536, 8.701], [9.144, 5.51, 5.405], [6.486, 3.036, 10.267], [5.305, 0.908, 2.022], [4.476, 3.083, 4.214]], "Hf": [[6.778, 8.089, 1.969], [7.599, 0.17, 9.608], [5.904, 8.266, 8.791], [1.279, 5.038, 10.446], [5.823, 1.234, 6.706], [4.174, 0.6, 9.676], [2.419, 1.635, 1.508], [1.972, 5.426, 3.003], [10.214, 9.486, 0.732], [8.085, 0.378, 2.722], [8.93, 2.249, 6.613], [6.411, 5.444, 7.706], [9.631, 9.302, 7.534], [0.747, 1.34, 9.353], [9.58, 8.467, 3.973]], "O": [[8.116, 4.181, 7.739], [6.133, 1.329, 0.075], [5.14, 6.384, 9.077], [6.091, 7.743, 6.803], [8.66, 8.827, 2.097], [5.034, 0.082, 5.318], [8.173, 3.337, 10.308], [9.169, 2.136, 3.308], [10.028, 2.8, 8.473], [3.676, 2.393, 10.574], [1.222, 2.002, 3.006], [8.753, 3.829, 5.154], [2.498, 3.677, 6.691], [0.078, 4.287, 3.297], [1.983, 6.692, 9.814], [7.481, 5.997, 5.895], [9.324, 6.399, 3.834], [9.8, 5.267, 9.621], [8.394, 6.418, 1.033], [7.644, 6.615, 9.005], [5.68, 3.792, 8.872], [1.046, 0.326, 0.676], [5.668, 4.066, 0.928], [1.132, 2.86, 0.028], [4.612, 5.116, 6.806], [6.725, 1.836, 2.763], [7.076, 8.012, 4.101], [4.099, 2.021, 2.809], [1.429, 1.517, 7.518], [0.396, 5.773, 1.471], [2.351, 10.498, 9.136], [9.672, 0.416, 6.685], [7.359, 1.827, 5.429], [1.627, 5.917, 5.003], [0.351, 2.57, 5.394], [5.88, 6.311, 2.185], [7.538, 1.494, 8.066], [2.802, 1.507, 5.219], [2.493, 6.537, 7.049], [8.686, 8.305, 5.983], [2.956, 9.947, 3.737], [0.486, 8.911, 2.501], [4.994, 2.829, 5.905], [5.94, 4.022, 3.707], [5.64, 10.342, 8.56], [3.803, 8.35, 8.638], [9.068, 10.301, 4.233], [2.66, 7.189, 2.845], [9.793, 7.97, 10.015], [4.266, 1.817, 8.04], [3.206, 4.594, 9.133], [0.875, 8.368, 7.479], [3.34, 4.416, 4.21], [8.728, 0.337, 0.799], [9.868, 10.508, 9.297], [2.831, 4.641, 1.247], [7.929, 4.387, 2.492], [6.566, 8.812, 0.06], [10.288, 6.199, 6.541], [7.816, 9.205, 8.37], [0.834, 8.213, 4.956], [3.898, 0.172, 1.074], [2.876, 9.715, 6.359], [6.234, 10.006, 2.429]], "Si": [[8.861, 6.649, 10.089], [3.423, 10.557, 5.143], [1.067, 7.028, 6.219], [0.014, 2.737, 3.741], [7.219, 7.61, 5.649], [6.336, 4.788, 2.306], [1.787, 2.288, 6.199], [9.002, 3.898, 9.067]]}}, "structure_relaxed_by_dft": {"cubic_cell_side_angstrom": 10.571, "positions_angstrom": {"Al": [[4.033, 4.099, 0.042], [1.933, 8.58, 3.474], [2.431, 9.185, 7.893], [7.577, 3.024, 3.909], [4.1, 3.548, 7.668], [9.392, 5.414, 2.323], [3.016, 5.192, 5.84], [3.338, 6.525, 8.683], [9.126, 5.495, 5.402], [6.471, 3.013, 10.235], [5.289, 0.905, 2.021], [4.46, 3.061, 4.241]], "Hf": [[6.763, 8.072, 1.956], [7.596, 0.15, 9.603], [5.9, 8.25, 8.767], [1.283, 5.032, 10.42], [5.82, 1.215, 6.732], [4.164, 0.575, 9.653], [2.424, 1.643, 1.508], [1.959, 5.4, 3.0], [10.206, 9.464, 0.727], [8.064, 0.376, 2.722], [8.911, 2.241, 6.592], [6.39, 5.428, 7.677], [9.603, 9.265, 7.519], [0.743, 1.338, 9.336], [9.566, 8.448, 3.954]], "O": [[8.102, 4.183, 7.716], [6.119, 1.311, 0.073], [5.13, 6.37, 9.062], [6.071, 7.728, 6.784], [8.646, 8.815, 2.09], [5.043, 0.091, 5.31], [8.155, 3.337, 10.289], [9.141, 2.12, 3.302], [10.012, 2.793, 8.449], [3.681, 2.38, 10.545], [1.225, 2.003, 3.008], [8.733, 3.816, 5.14], [2.479, 3.671, 6.679], [0.065, 4.279, 3.284], [1.979, 6.696, 9.794], [7.458, 5.981, 5.873], [9.296, 6.385, 3.833], [9.787, 5.259, 9.599], [8.378, 6.416, 1.029], [7.618, 6.598, 8.982], [5.671, 3.774, 8.837], [1.036, 0.346, 0.681], [5.655, 4.048, 0.917], [1.139, 2.87, 0.02], [4.589, 5.129, 6.785], [6.705, 1.838, 2.746], [7.052, 7.993, 4.073], [4.094, 2.012, 2.827], [1.415, 1.481, 7.489], [0.396, 5.772, 1.472], [2.327, 10.471, 9.126], [9.636, 0.405, 6.672], [7.326, 1.82, 5.42], [1.592, 5.893, 4.995], [0.345, 2.558, 5.384], [5.859, 6.294, 2.173], [7.524, 1.501, 8.063], [2.819, 1.521, 5.203], [2.493, 6.536, 7.028], [8.661, 8.283, 5.959], [2.958, 9.935, 3.717], [0.496, 8.885, 2.489], [4.98, 2.84, 5.949], [5.916, 4.008, 3.71], [5.638, 10.327, 8.517], [3.8, 8.35, 8.625], [9.048, 10.275, 4.236], [2.664, 7.164, 2.848], [9.762, 7.965, 9.963], [4.239, 1.799, 8.031], [3.197, 4.589, 9.105], [0.878, 8.351, 7.467], [3.325, 4.396, 4.209], [8.719, 0.34, 0.802], [9.843, 10.479, 9.274], [2.83, 4.611, 1.254], [7.908, 4.376, 2.486], [6.579, 8.838, 0.048], [10.252, 6.192, 6.552], [7.793, 9.177, 8.335], [0.843, 8.204, 4.944], [3.883, 0.171, 1.078], [2.875, 9.697, 6.341], [6.214, 9.982, 2.425]], "Si": [[8.842, 6.637, 10.056], [3.431, 10.539, 5.126], [1.06, 7.019, 6.216], [0.008, 2.729, 3.733], [7.193, 7.592, 5.622], [6.311, 4.768, 2.301], [1.781, 2.276, 6.188], [8.986, 3.891, 9.045]]}}, "run_times": ["melt and quench on the learned potential PET-MAD-S 1.6 (with VASP's single points, to correct its pressure), 6 runs (97 to 102 atoms): 5,458 to 6,808 s each on 4 vCPUs (AMD EPYC).", "r²SCAN+rVV10 relaxation in VASP, 6 runs (97 to 102 atoms): 235 to 675 s each on 16 vCPUs (AMD EPYC, Intel Xeon).", "r²SCAN response to a field in VASP, 4 runs (97 to 102 atoms): 790 to 2,011 s each on 16 vCPUs (AMD EPYC, Intel Xeon).", "r²SCAN+rVV10 force constants in VASP, 4 runs (97 to 102 atoms): 442 to 740 s each on 16 vCPUs (AMD EPYC, Intel Xeon).", "r²SCAN+rVV10 elastic constants in VASP, 5 runs (97 to 102 atoms): 672 to 1,268 s each on 16 vCPUs (AMD EPYC, Intel Xeon).", "HSE06 levels in VASP, 4 runs (97 to 102 atoms): 125 to 214 s each on 16 vCPUs (AMD EPYC).", "r²SCAN optical spectrum in VASP, 4 runs (97 to 102 atoms): 410 to 648 s each on 16 vCPUs (AMD EPYC).", "r²SCAN+rVV10 elastic constants in VASP, with no result: 618 s on 16 vCPUs (AMD EPYC)."]}